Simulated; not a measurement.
{"formula": "Sr6CaH12", "space_group": "R-3", "property": "magnetic ground state among collinear orders", "method": {"name": "r²SCAN", "program": "dft", "known_error": "On metals with no moment on V to Ni or in an f shell in our tests, it told rightly whether a magnet has a net moment or is an antiferromagnet in 4 of 7, gave moments to 7 of 18 that have no magnetic order, and made weak magnets' moments several times too large. Its competing phases and elements may have used any of our builds. Put on one zero, their energies agreed within 0.13 meV per atom in nine of ten, but about one magnetic run in fifty ended in another state."}, "notes": ["The polarisation is averaged over about 0.1 eV."], "caution": "Some of these results are doubtful; see the notes after them.", "structure": {"cell": {"a": 10.827, "c": 10.088}, "sites": [["Sr", "18f", 0.0522, 0.25, 0.6563], ["Ca", "3a", 0, 0, 0], ["H", "18f", 0.0439, 0.2393, 0.4087], ["H", "18f", 0.045, 0.2148, 0.9042]], "relaxed_in": "r²SCAN", "starting_structure": "a calculated one from the Alexandria database"}, "values": {"magnetic_order": "ferromagnetic", "kind_of_order_is_decided_in_this_method": true, "net_moment_μB_per_formula_unit": 1.33, "magnetisation_T": 0.045, "spin_polarisation_at_fermi_level_percent": 31, "list_of_orders": [{"order": "parallel spins", "energy_meV_per_magnetic_atom": 0}, {"order": "no moments", "energy_meV_per_magnetic_atom": 21}]}, "ground_state": {"method": "r²SCAN", "program": "dft", "energy_above_hull_meV_per_atom": 60}, "notes_on_the_results": {"notes": ["By their coarse meshes of k-points, the list's energies can be several meV off.", "The moment lies between the atoms. DFT often gives a metal weak moments that the real one lacks, so this one's may not be real.", "This is the lowest state found from four collinear starts. The list's distances and energies, per Sr or Ca atom, are from rougher runs with fewer k-points, on the structure relaxed from parallel spins. With the two compared states relaxed and with the full k-points, the best other state lies 4.5 meV per Sr or Ca atom higher. Most of the moment lies outside the spheres of the atoms that count as magnetic, so these energies aren't couplings between those atoms' spins.", "The ground state's Fermi level lies about 0.6 eV above a gap of about 2.3 eV, with 2 electrons between them for every 19 atoms."]}}